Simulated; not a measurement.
{"formula": "BiRh2Te2", "space_group": "P6_3/mmc", "property": "electric field gradients and quadrupole couplings", "method": {"name": "r²SCAN+rVV10", "program": "dft", "known_error": "In our tests on 74 crystals, 83 quadrupole couplings of various elements lay typically 10% from the measured ones, and within 25% four times in five, though small ones can be far off."}, "notes": ["The gradients are for atoms at rest. Vzz is the tensor's principal value of largest size. A coupling is the size of eQVzz/h, for the isotope's tabulated quadrupole moment Q (Stone, IAEA, INDC(NDS)-0833, 2021, and for Bi arXiv:2503.19488). The gradients are calculated with harder PAW data than usual, which can change the gradients at elements other than Bi by about a tenth.", "Spin–orbit coupling is left out, which can move the gradients at and beside Bi and Te. In our tests it moved some heavy elements' by next to nothing, and Bi's in Bi₂Se₃ by over half."], "caution": "Some of these results are doubtful; see the notes after them.", "structure": {"cell": {"a": 3.995, "c": 16.588}, "sites": [["Bi", "2c", "1/3", "2/3", 0.25], ["Rh", "4e", 0, 0, 0.1607], ["Te", "4f", "1/3", "2/3", 0.5818]], "relaxed_in": "r²SCAN+rVV10", "starting_structure": "a calculated one from the Alexandria database"}, "values": {"sites": {"Bi": {"Vzz_1e21_V_per_m2": 38.2, "asymmetry": 0.0, "Vzz_axis": "along c", "isotope": "209Bi", "quadrupole_coupling_size_MHz": 390, "highest_NQR_line_MHz": 65.0}, "Rh": {"Vzz_1e21_V_per_m2": -1.56, "asymmetry": 0.0}, "Te": {"Vzz_1e21_V_per_m2": -7.89, "asymmetry": 0.0}}}, "ground_state": {"method": "r²SCAN+rVV10", "program": "dft", "energy_above_hull_meV_per_atom": 96, "magnetic_order": "none"}, "notes_on_the_results": {"notes": ["By Löwdin's projections, Bi's p orbital along the axis of Vzz holds 0.97 electrons, and the two across it 1.10 each on average. These counts move charge from anions to cations, so they compare only between sites with like neighbours, and to about 0.03 electron. In our tests an imbalance of under 0.2 electron followed the gradient poorly.", "At Rh and Te, a coarser mesh of k-points may change the gradient by up to a quarter, or by 0.04 × 10²¹ V/m² where it is small."]}, "run_times": {"this_property": ["r²SCAN+rVV10 single point with electric field gradients, 2 runs (10 atoms, 800 eV cutoff): 30 s (1,024 k-points) and 61 s (2,205 k-points) on 16 vCPUs (Intel Xeon).", "r²SCAN+rVV10 single point (10 atoms, 441 k-points): 40 s on 4 vCPUs (Intel Xeon).", "Together these used 27 vCPU-minutes."]}}